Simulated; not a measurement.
{"formula": "Y2CoGa3", "space_group": "Cm", "property": "Bader charges", "method": {"name": "r²SCAN, with Bader's analysis of the density", "program": "our DFT code", "known_error": "In our tests on over 100 crystals, our DFT code's and VASP's mean charges of an element differed by 0.01 e in the median, and by about 0.3 e at most, in perchlorates, where our DFT code's match a calculation with all the electrons."}, "notes": ["A Bader charge is not an oxidation state: in a salt it's usually smaller, and in an alloy it also counts how the atoms share the space.", "Our own script averages the atoms' charges, and gives any maximum of the density on a bond between two like atoms of a non-metal or metalloid to those atoms.", "Electrons between the atoms, as in an electride, count as an atom's unless the density has a maximum there.", "The remaining notes are on the crystal's structure and ground state.", "r²SCAN puts the magnetic metals Cr, Fe and Co too low in energy beside many of their compounds, so one that has been made can seem unstable, most of all where that element is among its competing phases.", "A non-collinear magnetic order, of which none was calculated, may be lower.", "r²SCAN can give a metal moments that are too large, or that the real one lacks, and can choose the wrong order."], "caution": "The crystal's structure or ground state is in some doubt; see the notes after the results.", "values": {"mean_charges_e": {"Y": 1.6, "Co": -0.74, "Ga": -0.82}, "mean_basin_volumes_Å3": {"Y": 16.1, "Co": 18.7, "Ga": 22.0}}, "structure": {"cell": {"a": 10.322, "b": 4.353, "c": 7.205, "beta": 133.75}, "sites": [["Y", "2a", 0, 0, 0], ["Y", "2a", 0.0644, 0, 0.5605], ["Co", "2a", 0.3573, 0, 0.5277], ["Ga", "2a", 0.3637, 0, 0.1677], ["Ga", "2a", 0.674, 0, 0.9421], ["Ga", "2a", 0.7052, 0, 0.4142]], "relaxed_in": "r²SCAN", "starting_structure": "a calculated one from the Alexandria database"}, "ground_state": {"method": "r²SCAN", "program": "our DFT code", "energy_above_hull_meV_per_atom": 58, "magnetic_order": "antiferromagnetic"}, "notes_on_the_results": {"notes": ["The remaining notes are on the crystal's structure and ground state.", "Another structure of this formula, one built by analogy with a form of Er₂CoGa₃, in space group P6_3/mmc, lies 37 meV per atom below the crystal."]}, "run_times": {"this_property": ["Our DFT code, r²SCAN single point with Bader charges (12 atoms, 384 k-points, spin-polarised): 6.4 min on 16 vCPUs (Intel Xeon)."]}}